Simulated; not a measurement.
{"formula": "BaNdMn2O5", "space_group": "P4/mmm", "property": "a calculation that gave no result", "of": {"calculation": "the Boltzmann equation for a magnet"}, "method": {"name": "An attempt at harmonic phonons and their coupling to each spin's electrons by linear response in PBEsol, without spin–orbit coupling, and then at the Boltzmann equation", "program": "our DFT code"}, "notes": ["The remaining notes are on the crystal's structure and ground state.", "Nd is calculated as trivalent, with its 4f electrons held in the core, so their moment and levels are left out. Its PAW file is pslibrary's, regenerated with an added f projector that was set by agreement with VASP.", "Without a U, r²SCAN can turn an insulating oxide or halide with moments into a metal.", "r²SCAN can give a metal moments that are too large, or that the real one lacks, and can choose the wrong order."], "caution": "The crystal's structure or ground state is in some doubt; see the notes after the results.", "structure": {"cell": {"a": 3.97, "c": 7.62}, "sites": [["Ba", "1a", 0, 0, 0], ["Nd", "1b", 0, 0, 0.5], ["Mn", "2h", 0.5, 0.5, 0.262], ["O", "1c", 0.5, 0.5, 0], ["O", "4i", 0, 0.5, 0.3023]], "relaxed_in": "r²SCAN", "starting_structure": "a calculated one from the Materials Project"}, "ground_state": {"method": "r²SCAN", "program": "our DFT code", "energy_above_hull_meV_per_atom": 0, "magnetic_order_without_4f_moments": "antiferromagnetic"}, "notes_on_the_results": {"notes": ["No value is given. The Boltzmann equation couldn't be solved along every direction. The run wasn't on the structure given, but on the one to which it relaxes again in PBEsol.", "The remaining notes are on the crystal's structure and ground state.", "The Mn ions lie on a symmetry axis and, by a rough count from the net moment, may have their d level partly filled, and no run started from a Jahn–Teller distortion that alternates from ion to ion. So r²SCAN could have missed a gap that needs such a distortion, or an order of the orbitals or charges."]}, "run_times": {"this_calculation": ["Our DFT code, PBEsol single point, 2 runs (9 atoms, spin-polarised): 11 s (64 k-points) and 74 s (810 k-points) on 4 vCPUs (Intel Xeon).", "Our DFT code, PBEsol relaxation (9 atoms, 300 k-points, spin-polarised, 8 steps): 2.2 min on 4 vCPUs (AMD EPYC).", "Our DFT code, PBEsol DFPT electron–phonon coupling with its ground state and Boltzmann resistivity (9 atoms, 486 k-points, 18-point q-mesh, 9,216-point fine k- and q-mesh, spin-polarised): 38 min on 60 vCPUs (Intel Xeon).", "Together these used 39 vCPU-hours."]}}